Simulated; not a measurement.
{"formula": "KPb2Cl5", "space_group": "P2_1/c", "property": "the band gap in the modified Becke–Johnson potential, a semilocal stand-in for a hybrid", "method": {"name": "the mBJ potential, starting from the crystal as relaxed in r²SCAN+rVV10", "program": "VASP 6.6.1", "run_in": "mBJ", "in_general": "Tran and Blaha's potential (2009) is made for gaps. It is self-consistent on the ground state's structure and magnetic order, without spin–orbit coupling. In our tests against measured gaps, it erred by 0.2 eV without bias for 29 common s–p semiconductors, where r²SCAN was 0.55 too low. mBJ averaged 0.7 too low for wide-gap insulators, 0.4 for empty d shells and 1.3 for copper(I). Open d shells can be far off. VASP gives the potential and its levels, and our own scripts find the band edges.", "caveats": ["The authors of mBJ fitted its two parameters to the measured band gaps of 23 solids, and this crystal may have been among them."]}, "values": {"band_gap_in_mBJ_in_eV": 4.78, "excess_of_the_least_direct_gap_over_the_band_gap_in_mBJ_in_eV": 0.11}, "structure": {"cell": {"a": 8.81, "b": 7.871, "c": 12.409, "beta": 89.98}, "sites": [["K", "4e", 0.0088, 0.0513, 0.3302], ["Pb", "4e", 0.2449, 0.5689, 0.4931], ["Pb", "4e", 0.5065, 0.0124, 0.3248], ["Cl", "4e", 0.0422, 0.1786, 0.0843], ["Cl", "4e", 0.2638, 0.6891, 0.7222], ["Cl", "4e", 0.2702, 0.156, 0.8113], ["Cl", "4e", 0.2747, 0.5386, 0.9988], ["Cl", "4e", 0.4571, 0.1671, 0.0978]], "relaxed_in": "r²SCAN+rVV10", "starting_structure": "a measured one from the Crystallography Open Database"}, "notes_on_the_results": {"notes": ["Band gap in mBJ, by VASP, on the structure that r²SCAN+rVV10 gave: 4.78 eV, indirect, from Γ to a point near k = (0.11, 0.37, 0.3). The least direct gap is 4.89 eV, at a point near k = (0.14, 0.22, 0.12). Here k is in the reciprocal axes of the conventional cell.", "The potential's strength c, which follows from the cell's mean of |∇ρ|/ρ, is 1.34. Becke and Johnson's own potential has c = 1.", "Band gap in r²SCAN+rVV10 itself, by our DFT code in the ground state: 4.03 eV, indirect, from Γ to a point near k = (0.06, 0.39, 0.33)."]}, "run_times": {"this_calculation": ["VASP, mBJ ground state and band-edge search (32 atoms, 18 k-points): 50 min on 16 vCPUs (Intel Xeon)."]}}